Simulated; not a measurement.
{"formula": "Ni8In2Bi", "space_group": "P4/mmm", "property": "electric field gradients and quadrupole couplings", "method": {"name": "r²SCAN", "program": "our DFT code", "known_error": "In our tests on 74 crystals, none a known magnet or with a U, 83 quadrupole couplings lay typically 10% from the measured ones, but small ones can be far off, and in four salts with nearly degenerate d orbitals Fe's Mössbauer splittings were mostly 1.6 to 3 times too large."}, "notes": ["The gradients are for atoms at rest. Vzz is the tensor's principal value of largest size. A coupling is the size of eQVzz/h, for the isotope's tabulated quadrupole moment Q (Stone, IAEA, INDC(NDS)-0833, 2021, and for Bi arXiv:2503.19488). A site's number counts its element's sites in the structure's order. The gradients are calculated with harder PAW data than usual, which can change the gradients at elements other than Bi by about a tenth.", "Spin–orbit coupling is left out, which can move the gradients at and beside In and Bi. In our tests it moved some heavy elements' by next to nothing, and Bi's in Bi₂Se₃ by over half.", "The gradients are those of the magnetic state, whose order, uneven filling of the orbitals or slight distortion can give a site a gradient or an asymmetry that the structure's symmetry forbids. Where it makes a site's atoms differ, the largest is given. An NQR line leaves out the hyperfine field of that order, which would split it."], "caution": "Some of these results are doubtful; see the notes after them.", "values": {"sites": {"Ni1": {"Vzz_1e21_V_per_m2": 1.4, "asymmetry": 0.42, "isotope": "61Ni", "quadrupole_coupling_size_MHz": 5.49, "highest_NQR_line_MHz": 2.82}, "Ni2": {"Vzz_1e21_V_per_m2": -1.39, "asymmetry": 0.0, "isotope": "61Ni", "quadrupole_coupling_size_MHz": 5.46, "highest_NQR_line_MHz": 2.73}, "Ni3": {"Vzz_1e21_V_per_m2": -2.42, "asymmetry": 0.48, "isotope": "61Ni", "quadrupole_coupling_size_MHz": 9.47, "highest_NQR_line_MHz": 4.92}, "In": {"Vzz_1e21_V_per_m2": -1.67, "asymmetry": 0.0, "isotope": "115In", "quadrupole_coupling_size_MHz": 31.3, "highest_NQR_line_MHz": 5.21}, "Bi": {"Vzz_1e21_V_per_m2": -22.3, "asymmetry": 0.0, "Vzz_axis": "along c", "isotope": "209Bi", "quadrupole_coupling_size_MHz": 227, "highest_NQR_line_MHz": 37.9}}}, "structure": {"cell": {"a": 3.699, "c": 11.073}, "sites": [["Ni", "2e", 0, 0.5, 0.5], ["Ni", "2g", 0, 0, 0.3355], ["Ni", "4i", 0, 0.5, 0.1695], ["In", "2h", 0.5, 0.5, 0.3334], ["Bi", "1a", 0, 0, 0]], "relaxed_in": "r²SCAN", "starting_structure": "a guess, made by putting other elements into a structure that a learned potential had relaxed, and scaling its cell"}, "ground_state": {"method": "r²SCAN", "program": "our DFT code", "energy_above_hull_meV_per_atom": 123, "magnetic_order": "antiferromagnetic", "kind_of_order_is_decided_in_this_method": false}, "notes_on_the_results": {"notes": ["By Löwdin's projections, Bi's p orbital along the axis of Vzz holds 1.27 electrons, and the two across it 1.17 each on average. These counts move charge from anions to cations, so they compare only between sites with like neighbours, and to about 0.03 electron. In our tests an imbalance of under 0.2 electron followed the gradient poorly.", "The gradient at Ni1, Ni2 and Ni3 is less sure than the known error says. In our repeats of gradients over 0.3 × 10²¹ V/m² that passed our other checks, our DFT code's and VASP's sizes differed by over a quarter at 17 of 48 sites of Ni and 12 of 44 of Ir, against 4% of all others.", "At Ni1, Ni2, Ni3 and In, a coarser mesh of k-points may change the gradient by up to a quarter, or by 0.04 × 10²¹ V/m² where it is small.", "The remaining notes are on the crystal's structure and ground state.", "The magnetic order is undecided, since the lowest states are too close to rank with confidence. DFT often gives a metal weak moments that the real one lacks, so this one's may not be real."]}, "run_times": {"this_property": ["Our DFT code, r²SCAN single point with electric field gradients, 2 runs (22 atoms, spin-polarised, 800 eV cutoff): 1.9 min (507 k-points) and 4.1 min (576 k-points) on 16 vCPUs (AMD EPYC).", "Our DFT code, r²SCAN single point (22 atoms, 392 k-points, spin-polarised): 83 s on 16 vCPUs (AMD EPYC).", "Together these used 2.0 vCPU-hours."]}}